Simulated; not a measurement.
{"formula": "Au2ZnAl", "space_group": "P4mm", "property": "relaxed structure and formation energy", "method": {"name": "r²SCAN", "program": "our DFT code", "known_error": "On alloys and other crystals with few anions or none in our tests, it missed measured formation enthalpies by 0.05 eV per atom and volumes by 1.5% on average. Its competing phases and elements may have used one too. Put on one zero, their energies agreed within 0.13 meV per atom in nine of ten, but about one magnetic run in fifty ended in another state."}, "notes": ["A learned potential took the relaxation's first steps, and DFT finished it. No distortion of lower symmetry was looked for, except any that an order of spins or orbitals brings, so the crystal may be unstable against one.", "The values with spin–orbit coupling rest on a further run, with no atom moved. All the others leave it out. In our tests on six compounds, our DFT code and VASP differed by 0.01 eV per atom on average in the coupling's effect on the formation energy.", "The hull is built from a list of measured and predicted phases of these elements, in the same method. Most of those were relaxed by a learned potential and then loosely by DFT, which in a few left the potential's cell as it was.", "In our tests the cohesive energies of 22 transition metals missed by 0.4 eV per atom on average, and a compound carries its elements' errors in proportion.", "The states at the Fermi level are averaged over about 0.1 eV.", "A label such as Au1 counts that element's sites, in the structure's order.", "The formation energy is relative to fcc Au, hcp Zn and fcc Al.", "Our list of phases has no other structure of this formula, so none was compared."], "values": {"formation_energy_eV_per_atom": -0.31, "energy_above_hull_meV_per_atom": 11, "cohesive_energy_eV_per_atom": 3.29, "band_gap_eV": 0.0, "states_at_fermi_level_per_eV_per_atom": 0.24, "unenhanced_sommerfeld_coefficient_mJ_per_K2_per_mol_of_atoms": 0.57, "density_g_per_cm3": 12.31, "volume_Å3_per_atom": 16.4, "magnetic_order": "none", "formation_energy_with_spin_orbit_eV_per_atom": -0.326, "band_gap_with_spin_orbit_eV": 0.0, "states_at_fermi_level_with_spin_orbit_per_eV_per_atom": 0.25, "dimensions_of_bonding": 3, "is_polar": true, "nearest_neighbours_Å": {"Au–Al": 2.59, "Au–Zn": 2.61}, "neighbours": {"Au1": "2 Zn at 2.61 and 2.73 Å, 4 Al at 2.67 Å and 4 Au at 3.03 Å", "Au2": "2 Al at 2.59 and 2.75 Å, 4 Zn at 2.67 Å and 4 Au at 3.03 Å", "Zn": "6 Au (1 at 2.61, 4 at 2.67 and 1 at 2.73 Å) and 4 Al at 2.95 Å", "Al": "6 Au (1 at 2.59, 4 at 2.67 and 1 at 2.75 Å) and 4 Zn at 2.95 Å"}, "shortest_distances_of_other_pairs_Å": {"Zn–Zn": 3.5, "Al–Al": 3.5}, "lowest_mixture_of_other_formulas": [{"formula": "Au2Zn2Al", "space_group": "P2_1/m", "share_of_atoms": 0.536, "formation_energy_eV_per_atom": -0.313, "structure_is_from": "our own calculations"}, {"formula": "Au7Al4", "space_group": "P2_1/m", "share_of_atoms": 0.393, "formation_energy_eV_per_atom": -0.349, "structure_is_from": "our own calculations"}, {"formula": "AuZn", "space_group": "P2_13", "share_of_atoms": 0.071, "formation_energy_eV_per_atom": -0.232, "structure_is_by_analogy": true}], "energy_above_that_mixture_meV_per_atom": 11}, "structure": {"cell": {"a": 3.504, "c": 5.341}, "sites": [["Au", "1a", 0, 0, 0], ["Au", "1b", 0.5, 0.5, 0.3267], ["Zn", "1a", 0, 0, 0.5117], ["Al", "1b", 0.5, 0.5, 0.8123]], "relaxed_in": "r²SCAN", "before_relaxation": {"source": "a calculated one from the Alexandria database", "space_group": "P4mm", "cell": {"a": 3.53, "c": 5.419}, "sites": [["Au", "1a", 0, 0, 0], ["Au", "1b", 0.5, 0.5, 0.326], ["Zn", "1a", 0, 0, 0.5152], ["Al", "1b", 0.5, 0.5, 0.8107]]}}, "notes_on_the_results": {"notes": ["The AuZn in the mixture lies 10 meV per atom below a measured form, which is in space group Pm-3m (COD 1510322).", "The relaxed crystal is itself among the listed phases, one from Alexandria.", "No lower state came from starting with parallel spins."]}, "run_times": {"relaxation_and_ground_state": ["The learned potential PET-MAD, first guess at the structure, which DFT may not use (4 atoms): 15 s on 4 vCPUs (AMD EPYC).", "Our DFT code, r²SCAN single point, 4 runs (4 atoms): from 3 s (490 k-points, light settings) to 11 s (490 k-points, spin-polarised, light settings) on 4 vCPUs, summing to 28 s.", "Our DFT code, r²SCAN relaxation (4 atoms, 576 k-points, 5 steps): 14 s on 4 vCPUs (Intel Xeon Platinum 8375C).", "Our DFT code, r²SCAN relaxation (4 atoms, 3,136 k-points, 5 steps): 13 s on 16 vCPUs (AMD EPYC).", "Our DFT code, r²SCAN single point with band energies (4 atoms, 640 k-points, bands at 298 k-points): 15 s on 4 vCPUs (AMD EPYC).", "Our DFT code, r²SCAN single point with density of states (4 atoms, 2,048 k-points): 19 s on 4 vCPUs (AMD EPYC).", "Our DFT code, r²SCAN+SOC single point with density of states (4 atoms, 2,048 k-points): 14 s on 16 vCPUs (AMD EPYC).", "Together these used 13 vCPU-minutes."]}}